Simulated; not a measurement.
{"formula": "C12H12BIN8Pb", "space_group": "P-1", "property": "refractive index and optical absorption", "method": {"name": "r²SCAN+rVV10 by independent particles, moved to HSE06's gap, without excitons, local fields, phonons or spin–orbit coupling", "program": "dft", "known_error": "In our tests on 54 crystals with direct gaps over 1.2 eV, it missed the refractive index measured below the gap by 3% on average, while Abbe numbers were about a quarter too high, and absorption near the edge was often only half the measured."}, "notes": ["Local fields would lower the index and the absorption most for light polarised perpendicular to its layers. In our tests on four layered semiconductors, that index less the one within the layers was 0.2 to 0.6 too high, so a large birefringence may be half the real one, and a small one many times too small or of the wrong sign. If p, d or f levels of Pb and I form a band edge, spin–orbit coupling mixes them, which can brighten a weak or forbidden transition, though not one that parity forbids, and can shrink the spread between polarisations.", "The onsets share the error of HSE06's gap. In our tests on ten halides of Tl or Pb, HSE06 without spin–orbit coupling missed the measured gap by 0.3 eV on average, either way.", "In our tests on five halides of Tl or Pb, HSE06's gap with the coupling was 0.4 to 1.0 eV narrower than the measured one.", "Coordinates of k are in the reciprocal axes of the conventional cell.", "The remaining notes are on the crystal's structure and ground state.", "Without spin–orbit coupling, the gap in r²SCAN+rVV10 of a halide of Tl or Pb is typically about 10% too narrow.", "With spin–orbit coupling a gap in r²SCAN+rVV10 is usually too narrow, so it needn't be nearer the real one than the gap without."], "caution": "Some of these results are doubtful; see the notes after them.", "values": {"refractive_index_at_long_wavelengths": 1.81, "electronic_permittivity": 3.27, "refractive_index_at_589_nm": 1.85, "refractive_index_at_589_nm_by_polarisation": {"at 29° from c": 1.81, "at 51° from b": 1.84, "at 43° from b": 1.9}, "birefringence_at_long_wavelengths": 0.07, "birefringence_at_589_nm": 0.086, "abbe_number": 25, "onset_of_direct_absorption_at_1_per_μm_eV": 4.65, "onset_above_band_gap_eV": 0.13, "onset_of_direct_absorption_at_10_per_μm_eV": 4.89, "direct_absorption_at_589_nm_per_μm": 0, "efficiency_of_an_ideal_solar_cell_0.5_μm_thick_by_direct_absorption_percent": 0.0}, "structure": {"cell": {"a": 8.449, "b": 10.052, "c": 10.88, "alpha": 101.67, "beta": 105.27, "gamma": 103.9}, "sites": [["Pb", "2i", 0.0492, 0.1689, 0.1417], ["B", "2i", 0.2737, 0.3553, 0.7285], ["C", "2i", 0.0309, 0.7536, 0.4529], ["C", "2i", 0.0918, 0.7974, 0.5883], ["C", "2i", 0.1485, 0.1101, 0.7649], ["C", "2i", 0.1651, 0.5742, 0.7655], ["C", "2i", 0.157, 0.6046, 0.9649], ["C", "2i", 0.1868, 0.2848, 0.4718], ["C", "2i", 0.2063, 0.4854, 0.9345], ["C", "2i", 0.286, 0.5456, 0.2937], ["C", "2i", 0.3461, 0.1167, 0.9403], ["C", "2i", 0.4027, 0.2384, 0.9062], ["C", "2i", 0.434, 0.6471, 0.3058], ["C", "2i", 0.4558, 0.4336, 0.2396], ["N", "2i", 0.0465, 0.228, 0.3657], ["N", "2i", 0.1321, 0.6598, 0.8585], ["N", "2i", 0.1471, 0.2983, 0.5849], ["N", "2i", 0.1859, 0.0369, 0.8508], ["N", "2i", 0.212, 0.467, 0.8069], ["N", "2i", 0.2761, 0.2336, 0.7936], ["N", "2i", 0.3007, 0.412, 0.2519], ["N", "2i", 0.4575, 0.4252, 0.7293], ["H", "2i", 0.0303, 0.076, 0.6822], ["H", "2i", 0.0982, 0.7588, 0.3816], ["H", "2i", 0.1551, 0.5857, 0.6674], ["H", "2i", 0.1407, 0.6548, 0.0562], ["H", "2i", 0.2232, 0.8459, 0.6543], ["H", "2i", 0.1706, 0.5593, 0.3116], ["H", "2i", 0.2384, 0.4141, 0.9918], ["H", "2i", 0.3167, 0.3154, 0.4689], ["H", "2i", 0.4082, 0.081, 1.0218], ["H", "2i", 0.4697, 0.7623, 0.3338], ["H", "2i", 0.4923, 0.6505, 0.7915], ["H", "2i", 0.5221, 0.3249, 0.9487], ["I", "2i", 0.3179, 0.0094, 0.2563]], "relaxed_in": "r²SCAN+rVV10", "starting_structure": "a measured one from the Crystallography Open Database"}, "ground_state": {"method": "r²SCAN+rVV10", "program": "dft", "energy_above_hull_meV_per_atom": 168, "magnetic_order": "none"}, "notes_on_the_results": {"notes": ["Every transition is moved up by 0.69 eV, which makes the least direct gap 4.57 eV, as in HSE06. The band gap in HSE06 is 4.52 eV, and without phonons nothing is absorbed between the two.", "The transition across r²SCAN+rVV10's least direct gap, at the zone-boundary point k = (0, 0.5, −0.5), is forbidden or nearly so: its Kane energy 2|p|²/m is under 0.01 eV. The first transition at that point whose mean Kane energy is 1 eV or more lies 0.47 eV higher.", "Some polarisation reaches 1 per μm at 4.62 eV, and at 4.89 eV all of them do, a spread of 0.27 eV. The first polarisation lies at 45° from b and the last at 39° from a, 87° apart.", "Up to 12 eV, the mean ε₂, smoothed by 0.1 eV, has peaks of 3.6 at 6.2 eV and 4.7 at 7.4 eV.", "Spin–orbit coupling, which is left out, narrows the least direct gap by 0.57 eV, and may move the onsets by as much.", "The remaining notes are on the crystal's structure and ground state.", "The ground state's band edges weren't searched for again with spin–orbit coupling, so its gap with that may be too wide."]}, "run_times": {"this_property": ["HSE06 single point with band energies (70 atoms, 8 k-points, bands at 4 k-points): 45 s on 32 vCPUs (AMD EPYC).", "r²SCAN+rVV10 single point with independent-particle optics (70 atoms, 36 k-points, 321 bands, k·p interpolation between the k-points): 95 s on 16 vCPUs (AMD EPYC).", "r²SCAN+rVV10 single point with independent-particle optics (70 atoms, 36 k-points, 1 k-point for the optics, 112 empty bands): 61 s on 16 vCPUs (AMD EPYC).", "Together these used 66 vCPU-minutes."]}}